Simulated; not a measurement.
{"formula": "Cd4OS3", "space_group": "Pmn2_1", "property": "point defect", "of": {"defect": "Cd vacancy", "site": ["Cd", "4b", 0.2285, 0.6793, 0.0023]}, "method": {"name": "HSE06 supercell at one k-point, with the atoms held where r²SCAN left them after a search in PBEsol, and corrected for its size", "program": "VASP 6.6.1, with our DFT code for the band gap and the permittivities, and pydefect 0.10.1 for the correction"}, "notes": ["At a charge of 0 or above, the vacancy's holes can bond the anions around it in many ways. So further starting structures brought those anions together, or moved one towards the empty site. The most promising new structures, if any, were also relaxed in r²SCAN, and count where it finds them clearly lower. A still lower one isn't ruled out.", "The remaining notes are on the crystal's structure and ground state.", "The gap of an oxide of Zn, Cd, In or tetravalent Sn in r²SCAN is often half the real one."], "caution": "Some of these results are doubtful; see the notes after them.", "values": {"host_band_gap_eV": 1.77, "stable_charges": [4, 3, 2, 0, -2], "transition_levels": [{"charges": "+4/+3", "above_valence_band_eV": 0.41, "below_conduction_band_eV": 1.36}, {"charges": "+3/+2", "above_valence_band_eV": 0.62, "below_conduction_band_eV": 1.15}, {"charges": "+2/0", "above_valence_band_eV": 1.11, "below_conduction_band_eV": 0.66}, {"charges": "0/-2", "above_valence_band_eV": 1.21, "below_conduction_band_eV": 0.56}]}, "structure": {"cell": {"a": 8.03, "b": 6.96, "c": 6.507}, "sites": [["Cd", "2a", 0, 0.1262, 0], ["Cd", "2a", 0, 0.8214, 0.4485], ["Cd", "4b", 0.2285, 0.6793, 0.0023], ["O", "2a", 0, 0.8263, 0.1096], ["S", "2a", 0, 0.1543, 0.6091], ["S", "4b", 0.2465, 0.3294, 0.1117]], "relaxed_in": "r²SCAN", "starting_structure": "a calculated one from the Alexandria database"}, "ground_state": {"method": "r²SCAN", "program": "our DFT code", "energy_above_hull_meV_per_atom": 37, "magnetic_order": "none"}, "notes_on_the_results": {"notes": ["Charges from +4 to −2 were calculated, in a supercell of 48 atoms whose images lie 9.5 Å apart. There, at one mean-value k-point, away from Γ, VASP relaxed 50 defect structures with PBEsol, and then, with r²SCAN, the best at each charge that the defect held. A relaxation stops, often at its first step in the second functional, once it is predicted to gain under 4 meV more in the first or 8 meV in the second, and that gain is counted. One that runs out of steps may have up to 50 meV left. The size correction (after Kumagai and Oba) uses a static permittivity of 9.5 to 10.3 by axis. Of three sites it is on the one that is lowest at a charge of −2, by 0.03 and 0.05 eV in PBEsol. Its other charges were started only there, and on another site its levels may differ.", "VASP then ran HSE06 on eight of the defect's structures and on the perfect cell, with the atoms held. Those are the states that were stable in r²SCAN or might become so, and the hybrid hasn't tested any other charge. The valence-band top is the perfect cell's highest level, moved by r²SCAN's step from its k-point to the true top, and the gap of 1.8 eV is HSE06's by our DFT code.", "As the Fermi level rises through the gap, the defect's charge goes from +4 to +3, then +2, then 0, then −2. (+4/+3) lies 0.41 eV above the valence-band top and 1.36 eV below the conduction-band bottom. (+3/+2) lies 0.62 eV above the valence-band top and 1.15 eV below the conduction-band bottom. (+2/0) lies 1.11 eV above the valence-band top and 0.66 eV below the conduction-band bottom. It takes more than one electron at once (negative U), and there the charge +1 lies 0.44 eV higher. (0/−2) lies 1.21 eV above the valence-band top and 0.56 eV below the conduction-band bottom. It takes more than one electron at once (negative U), and there the charge −1 lies 0.38 eV higher.", "Counting from the valence-band top, the study from r²SCAN's energies, in the same gap, has (+4/+3) at 0.26 eV; (+3/+2) at 0.50 eV; (+2/0) at 0.99 eV; (0/−2) at 1.13 eV.", "At a charge of −2, its nearest O (at first 2.21 Å away) moves about 0.35 Å outwards, and its 3 nearest S (at first 2.55 Å away) move about 0.15 Å inwards. At a charge of 0, one S atom nearby moves 1.4 Å towards the site, and then has 1 S at 2.11 Å. At a charge of +2, one S atom nearby moves 3.2 Å, into the empty site, and then has 2 S at 2.12 Å. At a charge of +3, with one unpaired electron and 71% of the atoms' spin on two S, one S atom nearby moves 2.8 Å, into the empty site, and then has 1 O at 1.56 Å and 1 S at 2.08 Å. At a charge of +4, one S atom nearby moves 2.6 Å, into the empty site, and then has 1 O at 1.50 Å and 2 S at 2.16 Å.", "At a charge of +3, HSE06 leaves a force of 1.0 eV/Å, net of any in the perfect cell, on an atom, so that state might gain up to some tenths of an eV by relaxing.", "At a charge of +4 it has in effect become S on Cd's site beside a vacancy of S. No barrier to that change was calculated, so a plain vacancy may persist, with other levels. Only the nearest neighbours are listed, so longer bonds may be left out.", "The charge +3 is stable by only 0.11 eV, which is within this method's error, so it may not be stable at all."], "on_the_method": {"known_error": "This sort of defect wasn't checked systematically, but donors' levels deeper than 0.1 eV were 0.3 eV from measured ones on average, and anion vacancies' 0.5 eV."}}, "run_times": {"this_property": ["Our DFT code, r²SCAN single point (16 atoms, 36 k-points): 18 s on 4 vCPUs (AMD EPYC).", "Our DFT code, HSE06 single point (16 atoms, 54 k-points): 3.5 min on 16 vCPUs (AMD EPYC).", "Our DFT code, r²SCAN single point with band energies (16 atoms, 54 k-points, bands at 4 k-points): 21 s on 4 vCPUs (AMD EPYC).", "Our DFT code, r²SCAN DFPT Γ-point phonons, permittivity and Born charges with their ground state (16 atoms, 72 k-points, 336-point k-mesh for the density and further k-points of its own for the field's response): 6.7 min on 16 vCPUs (AMD EPYC).", "pydefect, finite-size charge corrections, 56 runs: 1 to 5 s each on 4 vCPUs, summing to 2.2 min.", "Its runs, timed or not, include those on the perfect crystal, and the semilocal search for the defect's structures."]}}